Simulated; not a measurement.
{"formula": "Sr2AlTaO6", "space_group": "P4/mmm", "property": "refractive index and optical absorption", "method": {"name": "r²SCAN by independent particles, moved to HSE06's gap, without excitons, local fields, phonons or spin–orbit coupling", "program": "dft", "known_error": "In our tests on 54 crystals with direct gaps over 1.2 eV, it missed the refractive index measured below the gap by 3% on average, while Abbe numbers were about a quarter too high, and absorption near the edge was often only half the measured."}, "notes": ["The onsets share the error of HSE06's gap. In our tests on 25 oxides of early transition metals to which it gave 2 to 4 eV, HSE06 missed the measured gap, mostly an edge of absorption, by 0.4 eV on average, and was usually too wide.", "The remaining notes are on the crystal's structure and ground state.", "The gap in r²SCAN is typically 20 to 30% too narrow, by our tests."], "caution": "Some of these results are doubtful; see the notes after them.", "values": {"refractive_index_at_long_wavelengths": 1.99, "electronic_permittivity": 3.95, "refractive_index_at_589_nm": 2.03, "refractive_index_at_589_nm_by_polarisation": {"across c": 2.01, "along c": 2.08}, "birefringence_at_long_wavelengths": 0.063, "birefringence_at_589_nm": 0.071, "abbe_number": null, "onset_of_direct_absorption_at_1_per_μm_eV": 4.78, "onset_above_band_gap_eV": 2.32, "onset_of_direct_absorption_at_10_per_μm_eV": 4.96, "direct_absorption_at_589_nm_per_μm": 0, "efficiency_of_an_ideal_solar_cell_0.5_μm_thick_by_direct_absorption_percent": 0.0}, "structure": {"cell": {"a": 3.927, "c": 7.808}, "sites": [["Sr", "2g", 0, 0, 0.2163], ["Al", "1c", 0.5, 0.5, 0], ["Ta", "1d", 0.5, 0.5, 0.5], ["O", "2e", 0, 0.5, 0.5], ["O", "2f", 0, 0.5, 0], ["O", "2h", 0.5, 0.5, 0.2493]], "relaxed_in": "r²SCAN", "starting_structure": "a calculated one from the Alexandria database"}, "ground_state": {"method": "r²SCAN", "program": "dft", "energy_above_hull_meV_per_atom": 59, "magnetic_order": "none"}, "notes_on_the_results": {"notes": ["Every transition is moved up by 0.95 eV, which makes the least direct gap 3.06 eV, as in HSE06. The band gap in HSE06 is 2.45 eV, and without phonons nothing is absorbed between the two.", "The transition across r²SCAN's least direct gap, at Γ, is forbidden or nearly so: its Kane energy 2|p|²/m is under 0.01 eV. The first transition at that point whose mean Kane energy is 1 eV or more lies 1.79 eV higher.", "Direct absorption that is under 1 per μm, but can still matter in a thick piece, begins at the least direct gap of 3.06 eV.", "Some polarisation reaches 1 per μm at 4.72 eV, and at 4.82 eV all of them do, a spread of 0.10 eV. By axis, it is first reached at 4.82 eV across c and 4.72 eV along c.", "Up to 10 eV, the mean ε₂, smoothed by 0.1 eV, has a peak of 4.8 at 6.6 eV.", "The mean index rises by 0.0299 from 656 to 486 nm, for an Abbe number of 34.4, which doesn't count, since with phonons the crystal would absorb some of that light across its indirect gap.", "Sunlight (AM1.5G) offers 6.8 mA/cm² above the band gap of 2.45 eV, of which a film 500 nm thick on a mirror, with no reflection at its front, absorbs 0.0 by direct transitions. With only the radiative loss of a perfect absorber with that gap, a film's efficiency would be 0.0%. With so indirect a gap a real film also absorbs with a phonon's help, as silicon does, and could be far more efficient.", "The remaining notes are on the crystal's structure and ground state.", "The crystal lies 59 meV per atom above another structure of this formula, one from the Materials Project in space group Fm-3m."]}, "run_times": {"this_property": ["HSE06 single point with band energies (10 atoms, 128 k-points, bands at 2 k-points): 12 s on 16 vCPUs (AMD EPYC).", "r²SCAN single point with independent-particle optics (10 atoms, 128 k-points, 79 bands, k·p interpolation between the k-points): 38 s on 4 vCPUs (AMD EPYC).", "r²SCAN single point with independent-particle optics (10 atoms, 128 k-points, 1 k-point for the optics, 30 empty bands): 9 s on 4 vCPUs (AMD EPYC).", "Together these used 6.3 vCPU-minutes."]}}